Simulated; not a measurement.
{"formula": "SrIrPtSn2", "space_group": "P4/nmm", "property": "surface energy and work function", "of": {"face": "(0 0 1)", "terminations": ["half a plane of Sr, with Sn at 1.24 Å beneath it as cut", "half a plane of Sr, with Ir at 1.36 Å beneath it as cut"]}, "method": {"name": "r²SCAN on a slab", "program": "dft", "known_error": "In our r²SCAN tests, work functions were 0.2 eV too low on average and up to 0.7 (37 faces of 16 crystals), and five elements' mean surface energies within 21% of measurement; compounds' are untested."}, "notes": ["The surface stress is rough: in our test on one face of a metal, it went from 0.8 to 1.9 N/m with the mesh and the thickness.", "The cut leaves half of one plane on each side, and a face that ends in a whole plane can have very different values.", "The cut breaks 18.1 Sr–Sn (3.54 to 3.55 Å), 9.1 Sr–Ir (3.59 Å), 9.1 Sr–Pt (3.45 Å) and 4.5 Ir–Sn (2.60 Å) bonds per nm², for the two new faces together.", "The slab's two sides differ, so its energy and stress are their means, and any pair of numbers is in the order of the terminations.", "The slab is bare and stoichiometric. A learned potential (PET-OMat) chose its cut and starting positions, from which r²SCAN relaxed it, with its middle held. A reconstruction may have been missed, and no other thickness was tried.", "The values leave out spin–orbit coupling."], "structure": {"origin_choice": 2, "cell": {"a": 4.698, "c": 10.368}, "sites": [["Sr", "2c", 0.25, 0.25, 0.2439], ["Ir", "2c", 0.25, 0.25, 0.6249], ["Pt", "2a", 0.75, 0.25, 0], ["Sn", "2b", 0.75, 0.25, 0.5], ["Sn", "2c", 0.25, 0.25, 0.8753]], "relaxed_in": "r²SCAN", "starting_structure": "a calculated one from the Open Quantum Materials Database", "slab": {"atoms": 40, "thickness_A": 20.7, "surface_cell": {"a": 4.7, "b": 9.4, "gamma": 90.0}}}, "values": {"mean_surface_energy_J_per_m2": 1.11, "work_function_eV": [2.53, 2.82], "mean_tensile_surface_stress_averaged_over_directions_N_per_m": 0.9, "outer_atoms_move_out_from_slab_middle_A": [{"Sr": -0.36}, {"Sr": -0.24}]}, "ground_state": {"method": "r²SCAN", "program": "dft", "energy_above_hull_meV_per_atom": 20, "magnetic_order": "none"}, "notes_on_the_results": {"notes": ["Another cut of this face gives 1.05 J/m², as the mean of its two sides."]}, "run_times": {"this_property": ["The learned potential PET-OMat, first guess at the structure, which DFT may not use (10 atoms): 8 s on 4 vCPUs (Intel Xeon).", "The learned potential PET-OMat, screening and relaxations of candidate slabs, 3 runs (at most 112 atoms): from 60 s (1 face) to 4.8 min (13 faces) on 16 vCPUs, summing to 7.0 min.", "r²SCAN relaxation in a fixed cell, 5 runs (cell with vacuum): from 37 s (30 atoms, 32 k-points, 5 steps) to 2.5 min (40 atoms, 32 k-points, 5 steps) on 16 vCPUs (Intel Xeon), summing to 6.7 min.", "r²SCAN single point, 9 runs: from 14 s (10 atoms, 1,008 k-points) to 2.9 min (40 atoms, 72 k-points, cell with vacuum) on 16 vCPUs (Intel Xeon), summing to 12 min.", "Together these used 6.9 vCPU-hours.", "These runs were for 5 cuts of its faces together."]}}